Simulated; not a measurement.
{"film": "amorphous In–Ga oxide (In:Ga = 3:1)", "defect": "an oxygen vacancy", "method": "Plane-wave PAW DFT in VASP 6.6.1, with the potentials In_d, Ga_d_GW, Zn, O and H, at 450 eV, in a periodic amorphous cell of about 72 metal atoms, made self-consistent at the one k-point (¼, ¼, ¼). Each run begins with a rough one in PBEsol, which in a charged cell gives a BRMIX warning, as it starts from neutral atoms. Every run is a single point at a structure that r²SCAN relaxed in our DFT code, in a cell that a learned potential had quenched. A defect's structure is a minimum from a search about one site. It needn't be the lowest there, nor its charge the stable one. The cell has one defect for about 100 O, and a uniform background cancels any charge. Its O are matched to the perfect film's by the least movement, which also names any vacant site, and a distance from the defect is from the nearest of that site and its H. r²SCAN and LAK are meta-GGAs, and HSE06 is a screened hybrid. A shift is a core electron's binding energy, as XPS sees it, less its element's mean in the perfect cell. An initial-state shift has no hole, and is that of the depth of r²SCAN's 1s level, for the metals too. A shift with the hole comes from the cost in total energy of taking an electron from one atom's O 1s, In 3d, Ga 2p or Zn 2p shell and out of the cell, while the valence electrons relax, without spin, and the atoms and the other core electrons are held. That cost less the 1s level's depth is set against its mean over eight O, or two atoms of that metal, drawn at random from the perfect cell, and the difference is added to the initial-state shift. A defect's cell is aligned with the perfect one on the levels of the half of the atoms that lie furthest from the defect. The atoms described are any hydroxyl's O, the nearest metal to any H on metal and, where electrons are trapped, the nearby metal or pair of metals whose spheres gain most s electrons in r²SCAN. Beside an H, those must also match the metals that hold the electrons in our DFT code. If that leaves no O or no metal, the most changed one is added, which is that within 4 Å whose 1s level the defect moves most, up or down. In, Ga and Zn count as bonded to O within 2.65, 2.35 and 2.5 Å, and to H within 2.45, 2.2 and 2.25, and H to O within 1.3.", "film's_making": "The film is modelled by 8 cubic, periodic and stoichiometric cells of 180 atoms, with no surface and no hydrogen of their own. A learned potential cooled each from a melt, at 10 K/ps from 1,900 to 700 K, at no pressure. r²SCAN relaxed the cells to zero pressure, though a cube keeps a shear stress of about 1 GPa, and aged them: it put a vacancy (neutral, and +2) or a proton at each O, or a hydride beside each metal atom, relaxed, undid that and relaxed again, and kept any form that was over 0.04 eV lower with no O–O or metal–metal bond. A wider search can still find lower ones. A sputtered or ALD film isn't made so, and its structure may differ.", "known_errors": "An initial-state shift can have the wrong sign beside a defect: in our first 450 or so defects, r²SCAN's hole added 0.4 to 1.0 eV at a hydroxyl, and took 0.3 to 1.0 eV from a metal with trapped electrons, 0.2 ± 0.1 from a hydride's metal and 0.1 ± 0.2 from an O beside a vacancy. Beside a charged defect that was alone, with no free carriers, the shifts would be roughly 0.2 eV higher for each positive charge and lower for each negative one, which can be 100% of them, and that isn't added. The few drawn atoms leave the zero of the shifts with a hole unsure by about 0.04 eV, or 8% of a shift of 0.5 eV. In five defects' cells, a cutoff of 600 eV or four k-points moved r²SCAN's shifts by at most 0.01 eV, or 2% of their mean size. Between gases, such shifts were within about 5% of those of PySCF with all electrons, though each metal had only two or three gases. No larger cell was tried, and no second code has repeated a film.", "lab_check": "Against hydroxyls' measured O 1s shifts in eight crystalline hydroxides and oxyhydroxides, r²SCAN's were 14% (0.16 eV) off on average, mostly too small, which passes our bar of 25%. LAK's and HSE06's were 12% off. In amorphous InGaZnO₄, ZnGa₂O₄ and ZnAl₂O₄, seven separations of O 1s from a metal's line, less the same in that metal's own oxide, were 92% (0.23 eV) off in r²SCAN, which misses that bar, though the sources themselves scatter by 0.1 to 0.3 eV. The shifts of metal–metal bonds in GaSe and InSe had the right sign and were 33% too small, but are too few for a test. No shift at a vacancy or a hydride was checked.", "series": "XPS shifts: oxygen vacancies in amorphous In–Ga oxide (In:Ga = 3:1)", "cell": {"name": "cell 6, site 129", "atoms_with_no_defect": "In54 Ga18 O108", "side_Å": 13.28, "film's_density_g/cm³": 6.51}, "charge": "0", "metals_about_the_vacant_site_in_the_perfect_film": "In4", "atoms_within_4_Å_of_the_defect_or_described_below,_by_their_numbers_in_this_cell,_xyz_in_Å": "the vacant site: 0.00 0.00 0.00; In 38: -0.76 -1.64 0.39; In 50: 1.75 0.31 1.02; In 53: -1.65 1.43 1.06; In 4: -0.33 0.89 -2.40; O 129: 0.44 2.08 1.48; O 72: -1.15 2.21 -0.95; O 96: -2.33 -0.62 1.37; O 149: 1.48 1.74 -1.66; O 144: -2.10 -0.29 -2.01; O 112: 2.72 -1.20 -0.23; O 92: 0.55 -3.12 -0.41; O 94: 0.30 -1.15 -3.03; In 14: 0.75 3.19 -0.39; O 102: 1.72 -1.86 2.30; In 42: 1.81 -2.29 -1.93; O 153: -1.89 -3.00 -0.92; O 80: -0.79 -2.97 2.10; O 98: 3.50 1.41 0.39; O 130: -3.69 1.37 -0.04", "about_this_form": ["In r²SCAN this form's highest filled level lies over the conduction edge or within 0.3 eV of it, so in a larger cell the band may take its electrons."], "atoms": [{"line": "O 1s of atom 72", "is": "the most changed O within 4 Å", "neighbours_(and_how_many_O_each_metal_has)": "In at 2.12 Å (5 O), In at 2.21 Å (5 O), In at 2.21 Å (6 O), In at 2.23 Å (6 O)", "from_the_defect_Å": 2.67, "in_the_perfect_film": "In at 2.12 Å (6 O), In at 2.17 Å (6 O), In at 2.20 Å (5 O), In at 2.24 Å (7 O)", "moved_from_there_Å": 0.13, "initial-state_shift_in_r²SCAN_eV": 0.17, "of_which_the_change_from_the_perfect_film_eV": 0.35, "shift_with_the_hole_eV": {"r²SCAN": -0.01, "LAK": -0.06, "HSE06": -0.04}}, {"line": "In 3d of atom 50", "is": "a metal with a share of the trapped electrons", "neighbours": "O at 2.16, 2.18, 2.25, 2.44 and 2.52 Å; nearest metal In at 3.24 Å", "from_the_defect_Å": 2.05, "in_the_perfect_film": "O at 2.13, 2.14, 2.19, 2.25, 2.38 and 2.49 Å; nearest metal In at 3.25 Å", "moved_from_there_Å": 0.11, "s_electrons_gained_in_r²SCAN": 0.09, "initial-state_shift_in_r²SCAN_eV": 0.69, "of_which_the_change_from_the_perfect_film_eV": 0.23, "shift_with_the_hole_eV": {"r²SCAN": -0.06, "LAK": -0.04, "HSE06": -0.13}}, {"line": "In 3d of atom 38", "is": "a metal with a share of the trapped electrons", "neighbours": "O at 2.10, 2.13, 2.17 and 2.20 Å; nearest metal Ga at 3.12 Å", "from_the_defect_Å": 1.85, "in_the_perfect_film": "O at 2.07, 2.08, 2.11, 2.12 and 2.13 Å; nearest metal Ga at 3.01 Å", "moved_from_there_Å": 0.25, "s_electrons_gained_in_r²SCAN": 0.08, "initial-state_shift_in_r²SCAN_eV": 0.15, "of_which_the_change_from_the_perfect_film_eV": 0.47, "shift_with_the_hole_eV": {"r²SCAN": -0.61, "LAK": -0.66, "HSE06": -0.7}}], "other_atoms_within_4_Å": {"columns": "the atom (and its neighbours), its distance from the defect in Å, its initial-state shift in r²SCAN, and the change in that from the perfect film, in eV", "rows": ["In 53 (6 O, was 7 O) 2.42 0.01 0.16", "In 4 (5 O, was 6 O) 2.58 0.25 0.37", "O 129 (In4) 2.60 0.53 0.27", "O 96 (In4) 2.77 -0.05 0.24", "O 149 (In3) 2.82 0.52 0.31", "O 144 (In2Ga) 2.92 0.22 0.20", "O 112 (In4) 2.98 -0.21 0.10", "O 92 (In3Ga) 3.19 0.07 0.04", "O 94 (In3Ga) 3.26 0.94 0.09", "In 14 (5 O) 3.30 0.30 0.13", "O 102 (In3Ga) 3.42 0.50 -0.10", "In 42 (6 O) 3.50 0.04 0.01", "O 153 (InGa2) 3.66 -0.10 -0.11", "O 80 (In2Ga) 3.73 -0.32 -0.11", "O 98 (In3) 3.79 -0.23 -0.06", "O 130 (In2Ga2) 3.93 0.60 0.07"]}, "initial-state_shifts_in_r²SCAN_of_the_cell's_107_O": {"mean_change_from_the_perfect_film_of_the_13_within_4_Å_eV": 0.1, "greatest_eV": {"here": 0.94, "at_the_same_sites_in_the_perfect_film": 0.85}, "number_over_+0.8_eV": {"here": 1, "at_the_same_sites_in_the_perfect_film": 3}}, "mean_seconds_for_one_hole_on_16_vCPUs,_with_the_last_two_starting_from_r²SCAN's_orbitals": {"the start in PBEsol": 282, "r²SCAN": 420, "LAK": 625, "HSE06": 2550}, "run_times": ["r²SCAN ground state, with core levels and field gradients, in VASP, 2 runs (179 to 180 atoms): 853 to 855 s each on 16 vCPUs (AMD EPYC).", "single points with a core hole in r²SCAN, then LAK, then HSE06, in VASP, 3 runs (179 atoms): 2,808 to 5,128 s each on 16 vCPUs (AMD EPYC, Intel Xeon).", "LAK ground state, with core levels and field gradients, in VASP (179 atoms): 756 s on 16 vCPUs (Intel Xeon).", "HSE06 ground state, with core levels and field gradients, in VASP (179 atoms): 3,208 s on 16 vCPUs (AMD EPYC)."]}